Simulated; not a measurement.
{"formula": "HgF2", "space_group": "Fm-3m", "property": "relaxed structure and ground state", "method": {"name": "optB86b-vdW", "program": "VASP 6.6.1", "in_general": "The crystal is relaxed with density functional theory in VASP, a plane-wave PAW code, using optB86b-vdW, a nonlocal van der Waals functional, with spin. DFT starts from a learned potential's guess (PET-MAD or PET-OMat) where that lies near the starting structure, and from the starting structure too where the guess goes far. A few collinear magnetic orders are tried wherever a moment survives, and the relaxation keeps the starting symmetry unless such an order lowers it. All this is at 0 K, for perfectly ordered crystals, without zero-point energy, spin–orbit coupling or a Hubbard U. VASP gives the energies, forces and stresses, and our own optimiser moves the atoms and the cell, with the stress corrected for the finite cutoff."}, "structure": {"cell": {"a": 5.582}, "sites": [["Hg", "4a", 0, 0, 0], ["F", "8c", 0.25, 0.25, 0.25]], "relaxed_in": "optB86b-vdW", "starting_structure": "a measured one from the Crystallography Open Database", "before_relaxation": {"space_group": "Fm-3m", "cell": {"a": 5.54}, "sites": [["Hg", "4a", 0, 0, 0], ["F", "8c", 0.25, 0.25, 0.25]]}}, "values": {"volume_Å3_per_atom": 14.5, "density_g_per_cm3": 9.11, "formation_energy_eV_per_atom": -1.478, "band_gap_eV": 0.86, "least_direct_gap_eV": 0.86, "magnetic_order": "none"}, "measured": ["Measured at an unlisted temperature: a = 5.540 Å (Ebert and Woitinek, Zeitschrift für anorganische und allgemeine Chemie, 1933; COD 1010580). Cells that old were often given in kX units, and so may be 0.2% too short. The relaxed volume is 2.3% larger."], "notes_on_the_results": {"notes": ["Relaxed HgF₂: space group Fm-3m, 3 atoms in the primitive cell, 14.50 Å³ per atom, 9.11 g/cm³", "Neighbours: Hg has 8 F at 2.42 Å [HgF₈ cube]. F has 4 Hg at 2.42 Å. The shortest Hg–Hg distance is 3.95 Å.", "Formation energy: −1.478 eV per atom, from β-Hg (space group I4/mmm; optB86b-vdW puts this form 20 meV per atom lower than α-Hg) and F₂ molecules.", "Magnetism: no moments survive from a start with parallel spins.", "Band gap (optB86b-vdW): 0.86 eV, direct, at Γ."]}, "run_times": {"this_calculation": ["VASP, optB86b-vdW single point, 2 runs (3 atoms): 15 s (5×5×5 k-mesh, spin-polarised, light settings) and 21 s (8×8×8 k-mesh) on 16 vCPUs (AMD EPYC).", "The learned potential PET-OMat, finite-difference Hessian to precondition DFT's relaxation, 2 runs (3 atoms): 13 to 15 s each on 4 vCPUs (Intel Xeon).", "VASP, optB86b-vdW relaxation, 2 runs (3 atoms, 3 steps): 29 s (6×6×6 k-mesh) and 34 s (432 k-points) on 16 vCPUs (AMD EPYC).", "VASP, optB86b-vdW single point with band energies (3 atoms, 432 k-points, bands at 110 k-points): 26 s on 16 vCPUs (AMD EPYC).", "Together these used 35 vCPU-minutes."]}}